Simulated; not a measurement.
{"formula": "Ca3Al3NbSi2O14", "space_group": "P321", "property": "Seebeck coefficient against doping and temperature", "of": {"carriers": "holes"}, "method": {"name": "Boltzmann equation at a constant relaxation time, on HSE06's bands with spin–orbit coupling, as our own script fitted them to its levels and r²SCAN's", "program": "The DFT code and BoltzTraP2 26.3.1"}, "notes": ["BoltzTraP2 interpolated the bands from 65 k-points that symmetry leaves distinct, and misses further points near the edges by about 3 meV.", "Each mass is that of one parabolic band with as many holes and the same conductivity or Seebeck coefficient.", "The values without an axis are for grains of all orientations side by side.", "While one sign of carrier conducts, the coefficient depends on how the relaxation time changes with energy, and not on its length. The second set of values has scattering in proportion to the density of states, which in doped crystals missed measurements by more, nearly always falling short, and sometimes had the wrong sign.", "Doping only moves the Fermi level in the static crystal's bands, which is crude at 10²¹ per cm³. Phonon drag and polarons are left out, and whether the crystal can be so doped or so heated isn't calculated.", "The remaining notes are on the crystal's structure and ground state.", "In a wide-gap oxide of Ti, V, Nb, Ta, Mo or W, the gap in r²SCAN is typically 0 to 15% below the measured edge of absorption, by our tests."], "caution": "Some of these results are doubtful; see the notes after them.", "values": {"net_doping_per_cm3": [1e+18, 1e+19, 1e+20, 1e+21], "seebeck_coefficient_microvolt_per_K": {"300 K": [747, 549, 354, 175], "600 K": [814, 616, 418, 220], "900 K": [845, 647, 448, 250]}, "seebeck_coefficient_with_scattering_by_density_of_states_microvolt_per_K": {"300 K": [640, 443, 253, 117], "600 K": [766, 568, 371, 185], "900 K": [812, 614, 416, 221]}, "seebeck_coefficient_by_axis_microvolt_per_K": {"a": {"300 K": [694, 496, 300, 122], "600 K": [785, 586, 389, 197], "900 K": [839, 641, 443, 250]}, "c": {"300 K": [773, 575, 379, 193], "600 K": [823, 625, 426, 226], "900 K": [847, 648, 450, 250]}}, "conductivity_over_relaxation_time_1e18_per_ohm_m_s": {"300 K": [0.0056, 0.056, 0.55, 4.8], "600 K": [0.0039, 0.039, 0.39, 3.6], "900 K": [0.003, 0.03, 0.3, 2.9]}, "conductivity_over_relaxation_time_by_axis_1e18_per_ohm_m_s": {"a": {"300 K": [0.0028, 0.028, 0.26, 1.8], "600 K": [0.0013, 0.013, 0.13, 1.1], "900 K": [0.00096, 0.0096, 0.095, 0.88]}, "c": {"300 K": [0.011, 0.11, 1.1, 11], "600 K": [0.009, 0.09, 0.89, 8.6], "900 K": [0.0072, 0.072, 0.71, 6.9]}}, "fermi_level_below_the_valence_band_top_eV": {"300 K": [-0.15, -0.09, -0.03, 0.04], "600 K": [-0.38, -0.26, -0.14, -0.01], "900 K": [-0.62, -0.44, -0.26, -0.07]}, "conductivity_mass_in_electron_masses": {"300 K": [5.0, 5.0, 5.1, 5.9], "600 K": [7.2, 7.2, 7.3, 7.8], "900 K": [9.3, 9.3, 9.3, 9.8]}, "seebeck_mass_in_electron_masses": {"300 K": [7.1, 7.1, 7.2, 7.7], "600 K": [6.0, 6.0, 6.0, 5.7], "900 K": [5.1, 5.1, 5.1, 4.9]}, "highest_power_factor_over_relaxation_time_1e10_W_per_m_K2_s": {"300 K": 15, "600 K": 18, "900 K": 18}, "doping_at_that_power_factor_per_cm3": {"300 K": 1e+21, "600 K": 1e+21, "900 K": 1e+21}, "seebeck_coefficient_at_that_power_factor_microvolt_per_K": {"300 K": 175, "600 K": 220, "900 K": 250}, "gap_of_these_bands_eV": 5.59}, "structure": {"cell": {"a": 8.011, "c": 4.911}, "sites": [["Ca", "3e", 0.4232, 0, 0], ["Al", "3f", 0.7435, 0, 0.5], ["Nb", "1a", 0, 0, 0], ["Si", "2d", "1/3", "2/3", 0.4558], ["O", "2d", "1/3", "2/3", 0.7812], ["O", "6g", 0.0905, 0.2269, 0.7579], ["O", "6g", 0.155, 0.6835, 0.3197]], "relaxed_in": "r²SCAN", "starting_structure": "a calculated one from the Materials Cloud three-dimensional crystals database, as copied in the data set Massive Atomic Diversity"}, "ground_state": {"method": "r²SCAN", "program": "dft", "energy_above_hull_meV_per_atom": 17, "magnetic_order": "none"}, "notes_on_the_results": {"notes": ["The holes are so heavy that they may hop rather than move in bands, which the calculation assumes.", "The bands are r²SCAN's, corrected by a fit to HSE06's own levels at 36 k-points. Near the edges the fit misses a point that is left out of it by about 2 meV, on average.", "The bands have a gap of 5.59 eV, against a gap of 4.48 eV in r²SCAN with spin–orbit coupling.", "Within 0.3 eV of their top, the valence bands have maxima at a point near k = (0, 0, 0.33) (2 valleys), at M (one valley, 0.07 eV lower), at A (one valley, with one spin, 0.11 eV lower), at A (one valley, with one spin, 0.13 eV lower) and further off at other points. Here k is in the reciprocal axes of the conventional cell. Valleys with a barrier of under 15 meV between them count as one. Where the coupling parts the spins, a valley that is named for a point may lie beside it.", "The highest power factor is sought among the dopings of 10¹⁷ to 10²¹ per cm³ that give the coefficient the carriers' own sign, and leave the Fermi level within 0.5 eV of the gap. At 300, 600 and 900 K it is still rising at one of those limits."], "on_the_method": {"known_error": "In our only tests with gaps over 1 eV in r²SCAN, on three oxides and TiCoSb, whose gaps reach 2.2 eV, it fell short of all 14 measured coefficients, typically by a third."}}, "run_times": {"this_property": ["r²SCAN+SOC single point with band energies, 4 runs (23 atoms, 36 k-points): from 25 s (bands at 14 k-points) to 65 s (bands at 68 k-points) on 16 vCPUs (AMD EPYC), summing to 2.8 min.", "Gaussian-process model of a hybrid's correction to the bands, 3 runs: 1 to 2 s each on 4 vCPUs (Intel Xeon), summing to 4 s.", "HSE06+SOC single point with band energies, 2 runs (23 atoms, 16 k-points, light settings): 6.9 min (bands at 12 k-points) and 8.2 min (bands at 18 k-points) on 16 vCPUs (AMD EPYC).", "BoltzTraP2, band interpolation and Boltzmann transport (23 atoms, 32 bands, 65 irreducible k-points): 7 s on 4 vCPUs (Intel Xeon).", "BoltzTraP2, band interpolation and search for valleys (23 atoms, 32 bands, 65 irreducible k-points): 2 s on 4 vCPUs (Intel Xeon).", "Together these used 4.8 vCPU-hours."]}}